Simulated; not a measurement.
{"formula": "Hg3H2As2O8", "space_group": "C2/c", "property": "orbital make-up of the electronic states", "method": {"name": "r²SCAN+rVV10, with Löwdin's projections of the states", "program": "our DFT code", "known_error": "In our tests on 61 crystals, our DFT code and VASP agreed within 0.05 eV on a centre and 1 point on a share nine times in ten, but another choice of orbitals often changes a share by 10 to 60% of itself, and typically moves a centre by 0.1 eV, or by 0.3 for an early metal's d and 0.7 for a metal's p."}, "notes": ["Our DFT code projects the states on free atoms' orbitals, made orthogonal by Löwdin's method, and our own script averages over energy, so counts and shares are approximate.", "A shell's centre is the mean energy of the middle 80% of its filled states, over all its element's atoms, and its marks are the means around their 10% and 90% points. Its count includes its share of the bonds, so a formally empty shell has one too.", "What a shell has below the lowest energy that is counted, as in the 2s bands of N, O and F, is left out, so its count can be short.", "Energies are from the valence-band top, and states are counted down to −12 eV, or −17 for Hg 5d and As 4s. A shell may have gaps between its marks, so its centre is a mean and needn't be a level. Weight in a distant band can pull a mark far out, and the centre too.", "The shares of the highest filled and the lowest empty state are means over any states that are degenerate with them. Those within 0.3 eV can differ, since a flatter band nearby can outweigh that state.", "These states are calculated without spin–orbit coupling, which would split Hg 5d.", "The remaining notes are on the crystal's structure and ground state.", "The gap in r²SCAN+rVV10 is typically 20 to 30% too narrow, by our tests."], "caution": "Some of these results are doubtful; see the notes after them.", "values": {"filled_shells": {"Hg 5d": {"electrons_per_atom": 9.9, "centre_eV": -5.05, "lower_mark_eV": -6.4, "upper_mark_eV": -3.3}, "H 1s": {"electrons_per_atom": 0.4, "centre_eV": -7.6, "lower_mark_eV": -9.9, "upper_mark_eV": -4.5}, "As 4s": {"electrons_per_atom": 0.5, "centre_eV": -9.38, "lower_mark_eV": -10.0, "upper_mark_eV": -5.8}, "As 4p": {"electrons_per_atom": 1.2, "centre_eV": -5.31, "lower_mark_eV": -7.5, "upper_mark_eV": -2.7}, "O 2p": {"electrons_per_atom": 5.0, "centre_eV": -3.16, "lower_mark_eV": -7.2, "upper_mark_eV": -1.1}}, "shares_within_0.3_eV_of_the_valence_band_top_percent": {"O 2p": 46, "Hg 5d": 5, "the rest": 48}, "shares_within_0.3_eV_of_the_conduction_band_bottom_percent": {"O 2p": 20, "As 4s": 9, "Hg 5d": 4, "As 4p": 3, "H 1s": 1, "the rest": 63}, "shares_of_the_highest_filled_state_percent": {"O 2p": 48, "Hg 5d": 6, "the rest": 45}, "shares_of_the_lowest_empty_state_percent": {"O 2p": 18, "As 4s": 9, "Hg 5d": 4, "As 4p": 4, "H 1s": 1, "the rest": 64}}, "structure": {"cell": {"a": 12.972, "b": 8.022, "c": 9.511, "beta": 126.44}, "sites": [["Hg", "4e", 0, 0.253, 0.25], ["Hg", "8f", 0.0698, 0.3505, 0.9162], ["H", "8f", 0.1476, 0.0389, 0.8282], ["As", "8f", 0.198, 0.0781, 0.6337], ["O", "8f", 0.1046, 0.0154, 0.6983], ["O", "8f", 0.1325, 0.2593, 0.5205], ["O", "8f", 0.1525, 0.3778, 0.1901], ["O", "8f", 0.1991, 0.0733, 0.0137]], "relaxed_in": "r²SCAN+rVV10", "starting_structure": "a calculated one from the Materials Project"}, "ground_state": {"method": "r²SCAN+rVV10", "program": "our DFT code", "energy_above_hull_meV_per_atom": 4, "magnetic_order": "none"}, "notes_on_the_results": {"notes": ["The rest of the states lies in shells that aren't named, such as most elements' outer s, or in no orbital, as between the atoms. At the valence-band top and conduction-band bottom it is so large that the named shells are a poor description. Most metals' empty p shells aren't projected on, so their neighbours' counts and shares take in part of that weight."]}, "run_times": {"this_property": ["Our DFT code, r²SCAN+rVV10 single point with density of states (30 atoms, 4×4×4 k-mesh, 9×9×9 k-mesh for the density of states): 72 s on 16 vCPUs (AMD EPYC)."]}}